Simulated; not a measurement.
{"formula": "AgCd2GaSe2S2", "space_group": "Cm", "property": "surface energy and band edges", "of": {"face": "(3 1 -3)", "terminations": ["GaS, with AgCdSe at 0.15 Å beneath it as cut", "CdSeS, with AgCdSe at 0.18 Å beneath it as cut"]}, "method": {"name": "r²SCAN+rVV10 on a slab, with HSE06 for the band edges that are marked so", "program": "dft", "known_error": "We haven't tested such a face's values against measurement."}, "notes": ["The slab's two sides differ, so its energy and stress are their means, and any pair of numbers is in the order of the terminations.", "The slab is bare and stoichiometric. A learned potential (PET-OMat) chose its cut and starting positions, from which r²SCAN+rVV10 relaxed it, with its middle held. A reconstruction may have been missed.", "The remaining notes are on the crystal's structure and ground state.", "r²SCAN+rVV10 puts Cu's and Ag's filled d levels too high, so such a compound's gap is typically 0.6 to 1.1 eV too narrow, and can close."], "caution": "Some of these results are doubtful; see the notes after them.", "structure": {"cell": {"a": 14.988, "b": 4.046, "c": 7.223, "beta": 115.86}, "sites": [["Ag", "2a", 0, 0, 0], ["Cd", "2a", 0.2117, 0, 0.882], ["Cd", "2a", 0.7344, 0, 0.4397], ["Ga", "2a", 0.4801, 0, 0.4591], ["Se", "2a", 0.3009, 0, 0.2993], ["Se", "2a", 0.8032, 0, 0.8294], ["S", "2a", 0.024, 0, 0.6654], ["S", "2a", 0.5487, 0, 0.2384]], "relaxed_in": "r²SCAN+rVV10", "starting_structure": "a calculated one from the Alexandria database", "slab": {"atoms": 72, "thickness_A": 18.6, "surface_cell": {"a": 9.64, "b": 9.9, "gamma": 87.4}}}, "values": {"mean_surface_energy_J_per_m2": 0.42, "ionisation_energy_eV": null, "electron_affinity_eV": null, "mean_tensile_surface_stress_averaged_over_directions_N_per_m": 0.3, "outer_atoms_move_out_from_slab_middle_A": [{"S": -0.5, "Ga": -1.05}, {"Se": 0.55, "S": 0.21, "Cd": -0.42}]}, "ground_state": {"method": "r²SCAN+rVV10", "program": "dft", "energy_above_hull_meV_per_atom": 84, "magnetic_order": "none"}, "notes_on_the_results": {"notes": ["Those differ slightly, which adds to the error of any difference between the runs, and can by itself fail a check.", "Once relaxed, the slab seems to have an electric field inside, which tilts its levels from one face to the other. So its levels are unreliable, and aren't given as values.", "Relaxing moves Ag atoms by up to 1.3 Å, so the values are of a face that has rearranged, and may no longer end as it was cut.", "The cut breaks 4.2 Cd–Se (2.54 to 2.71 Å), 2.1 Ag–S (2.55 to 2.59 Å) and 2.1 Ga–S (2.24 to 2.43 Å) bonds per nm², for the two new faces together.", "The remaining notes are on the crystal's structure and ground state.", "Learned potentials relaxed some other structures of this formula and put them higher, and DFT didn't calculate them, so one may still be lower."]}, "run_times": {"this_property": ["The learned potential PET-OMat, first guess at the structure, which DFT may not use (8 atoms): 10 s on 4 vCPUs (AMD EPYC).", "The learned potential PET-OMat, screening and relaxations of candidate slabs, 5 runs (at most 128 atoms): from 51 s (1 face) to 3.6 min (14 faces) on 16 vCPUs (AMD EPYC), summing to 7.8 min.", "r²SCAN+rVV10 relaxation in a fixed cell, 2 runs (48 atoms, cell with vacuum): 1.8 min (9 k-points, 7 steps) and 3.4 min (8 k-points, 10 steps) on 16 vCPUs (AMD EPYC).", "r²SCAN+rVV10 single point (48 atoms, 12 k-points, cell with vacuum): 77 s on 16 vCPUs (Intel Xeon).", "r²SCAN+rVV10 single point, 4 runs (8 atoms): from 22 s (168 k-points) to 41 s (153 k-points) on 4 vCPUs, summing to 2.0 min.", "r²SCAN+rVV10 single point (48 atoms, 9 k-points, cell with vacuum): 5 s on one H100 GPU.", "r²SCAN+rVV10 relaxation in a fixed cell, 2 runs (72 atoms, cell with vacuum, 7 steps): 3.7 min (8 k-points) and 4.3 min (9 k-points) on 16 vCPUs (Intel Xeon).", "r²SCAN+rVV10 single point, 23 runs: from 20 s (48 atoms, 4 k-points, cell with vacuum) to 11 min (48 atoms, 49 k-points, cell with vacuum) on 16 vCPUs, summing to 63 min.", "r²SCAN+rVV10 single point with band energies, 2 runs (72 atoms, cell with vacuum): 1.8 min (9 k-points, bands at 14 k-points) and 3.6 min (12 k-points, bands at 17 k-points) on 16 vCPUs.", "r²SCAN+rVV10 single point with band energies, 2 runs (8 atoms, bands at 1 k-point): 12 s (108 k-points) and 28 s (80 k-points) on 4 vCPUs (Intel Xeon).", "HSE06 single point, 3 runs: from 25 s (8 atoms, 80 k-points) to 10 min (48 atoms, 6 k-points, cell with vacuum) on 16 vCPUs (Intel Xeon), summing to 16 min.", "HSE06 single point (8 atoms, 80 k-points): 1.7 min on 16 vCPUs (AMD EPYC).", "Together these used 29 vCPU-hours and 5 s of an H100.", "These runs were for 7 cuts of its faces together."]}}